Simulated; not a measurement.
{"formula": "CsTlGe2F6", "space_group": "C2/c", "property": "Bader charges", "method": {"name": "r²SCAN, with Bader's analysis of the density", "program": "our DFT code", "known_error": "In our tests on over 100 crystals, our DFT code's and VASP's mean charges of an element differed by 0.01 e in the median, and by about 0.3 e at most, in perchlorates, where our DFT code's match a calculation with all the electrons."}, "notes": ["A Bader charge is not an oxidation state: in a salt it's usually smaller, and in an alloy it also counts how the atoms share the space.", "Our own script averages the atoms' charges, and gives any maximum of the density on a bond between two like atoms of a non-metal or metalloid to those atoms.", "The values leave out spin–orbit coupling.", "The remaining notes are on the crystal's structure and ground state.", "Without spin–orbit coupling, the gap in r²SCAN of a halide of Tl or Pb is typically about 10% too narrow.", "With spin–orbit coupling a gap in r²SCAN is usually too narrow, so it needn't be nearer the real one than the gap without."], "values": {"mean_charges_e": {"Cs": 0.93, "Tl": 0.9, "Ge": 1.44, "F": -0.79}, "mean_basin_volumes_Å3": {"Cs": 36.0, "Tl": 30.9, "Ge": 19.7, "F": 16.9}}, "structure": {"cell": {"a": 9.622, "b": 12.001, "c": 7.664, "beta": 106.85}, "sites": [["Cs", "4e", 0, 0.1582, 0.25], ["Tl", "4e", 0, 0.5556, 0.25], ["Ge", "8f", 0.1796, 0.1423, 0.8205], ["F", "8f", 0.1185, 0.3646, 0.1014], ["F", "8f", 0.1778, 0.0455, 0.6359], ["F", "8f", 0.1801, 0.2661, 0.6807]], "relaxed_in": "r²SCAN", "starting_structure": "a calculated one from the Alexandria database"}, "ground_state": {"method": "r²SCAN", "program": "our DFT code", "energy_above_hull_meV_per_atom": 78, "magnetic_order": "none"}, "run_times": {"this_property": ["Our DFT code, r²SCAN single point with Bader charges (20 atoms, 96 k-points): 13 s on 16 vCPUs (Intel Xeon)."]}}